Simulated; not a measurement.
{"series": "Selective deposition: a molecule's loss from a layer of Et₂S [diethyl sulfide] on each surface, by heat", "what_changes": "the surface", "about": "These values are gathered from the members' own records, and the series may have further members that aren't given here. A pair of members is compared in the methods that have both. The methods disagree on it if two put it in opposite orders, each by more than any stated margin, and it's otherwise too close to tell if one is within that margin. Signs are counted likewise. A percentage is null where the mean size is within the margin. Agreement between methods doesn't show that they're right.", "quantities": [{"quantity": "the energy of the fastest reaction's top, from the reactants, in eV", "methods_and_checks": ["Each member is the first loss from one small, full layer, of a molecule from its better-held half (or of the nearest pairs, for a disulfide). A molecule's going back as it came is left out of the losses by heat. Which sorts were searched depends on what lies near those molecules, such as a proton of the face's, so a difference between members may be their packings' doing. A lower path, or another reaction altogether, may exist. Plane-wave PAW DFT on slabs in the DFT code. Learned potentials proposed the structures, r²SCAN+rVV10 converged them, and any other method is a single point on those. Energies have no zero-point terms. The fastest of the searched reactions is taken for each member, by transition-state theory at 250 °C and 10 Pa, so its sort can change along the series. No rate can exceed the gas's collisions with a site. A star marks what is bound to the surface, and an amorphous face is one small patch, whose sites may not be typical. A product can fall back until its by-product leaves, or until a further step uses it up, which is assumed to take a second. An H atom that splits off an arriving molecule on a metal is assumed not to return. This method's transition states missed our check against measurements: r²SCAN+rVV10 put 18 of 19, mostly of small molecules on silicon and metals, lower against the gas than experiments do, and was off by 0.38 eV on average (76% of their mean size, or 3.7 decades in a rate at 250 °C), and rev-vdW-DF2 by 0.30 eV (59%). A second check judged r²SCAN+rVV10's mean errors by pass marks that we fixed beforehand. Its measurements are mostly of small molecules, and its desorptions mostly of weakly bound ones, near 200 K. The 55 free-energy barriers to desorption from metals were 22% off, mostly too high, which passes, but is no better than guessing one value for all (rev-vdW-DF2 was 30% off, mostly too low, and misses). Without Au and Ag r²SCAN+rVV10's error is 32%, which would miss. The 31 on bare oxides and graphite were 18% off, which passes (rev-vdW-DF2 was 29% off, and misses). The 20 prefactors of desorption were 1.5 decades off, mostly too high, which only just passes, but is no better than guessing one value for all. The 16 free-energy barriers to a first reaction on metals were 26% off, mostly too low, which misses (rev-vdW-DF2 was 26% off, mostly too low, and misses). The 14 free-energy barriers to a layer's decomposition on metals were 51% off, mostly too high, which misses, and is no better than guessing one value for all (rev-vdW-DF2 was 50% off, and misses). The worst was four times too high, in a perfect layer that left its fragments no free site, and 3 more layers gave no value. The 10 chances that a precursor reacts at a collision were 4.2 decades off, too high in 8, which misses, and is no better than guessing one value for all (rev-vdW-DF2 was 4.0 decades off, too high in 8, and misses). About half of those references are our estimates from the dose that saturates a face, whereas the calculation is for its best site. The 12 chances that H₂ or CH₄ reacts at a collision with a metal were 1.6 decades off, too high in 12, which passes (rev-vdW-DF2 was 1.0 decades off, too high in 10, and passes). The 43 full layers' densities were 27% off, which misses. On metals the outcome was right for 42 of 43 molecules that react on heating, and 18 of 27 that leave whole, which misses. Another 5 of its slowest cases hadn't ended. No rate was checked for a precursor of Mo, Ru or Hf, on a native oxide, or for any precursor on a layer. These are calculated steps on ideal slabs, and no forecast of whether or where a film grows, even where the methods agree. A rule that we built on such steps called 22 of 50 published cases of selective deposition rightly (44%), where always saying “no selectivity” gets 25."], "members": [{"member": "bare Cu(111)", "note": "C₄H₉S* → C₄H₈S + H*. In r²SCAN+rVV10 its products lie 0.26 eV above that top, which can matter more to its rate. Its cell is the wider one. Its molecules also rest on the face by a fully bonded N, O or S. Scissions at that atom weren't searched, so the layer may go far sooner than this.", "r²SCAN+rVV10": 1.18, "rev-vdW-DF2": 1.18, "optB88-vdW": 1.29}, {"member": "bare Mo(110)", "note": "C₂H₅S* → C₂H₅* + S*. Its cell is the wider one. The layer is crowded, in that its weakest molecule gains 0.8 eV less than a lone one in r²SCAN+rVV10. Any one molecule's loss can relieve that, so a fast loss may only thin the layer. In C₂H₅S* → C₂H₅* + S* nothing was followed to the gas. Its products lie where the path ended, which may be far above their lowest places. So the molecule may decompose nearly as fast as it crosses that top. ", "r²SCAN+rVV10": 0.53, "rev-vdW-DF2": 0.49, "optB88-vdW": 0.41}, {"member": "bare Ru(0001)", "note": "C₂H₅S* → C₂H₅* + S*. Its cell is the wider one. The layer is crowded, in that its weakest molecule gains 0.5 eV less than a lone one in r²SCAN+rVV10. Any one molecule's loss can relieve that, so a fast loss may only thin the layer. In C₂H₅S* → C₂H₅* + S* nothing was followed to the gas. Its products lie where the path ended, which may be far above their lowest places. So the molecule may decompose nearly as fast as it crosses that top.", "r²SCAN+rVV10": 0.63, "rev-vdW-DF2": 0.53, "optB88-vdW": 0.51}, {"member": "bare TiN(100)", "note": "C₂H₅S* → C₂H₅* + S*. Its cell is the wider one. In C₂H₅S* → C₂H₅* + S* nothing was followed to the gas. Its products lie where the path ended, which may be far above their lowest places. So the molecule may decompose nearly as fast as it crosses that top.", "r²SCAN+rVV10": 1.59, "rev-vdW-DF2": 1.7, "optB88-vdW": 1.6}, {"member": "bare W(110)", "note": "C₂H₅S* → C₂H₅* + S*. Its cell is the wider one. The layer is crowded, in that its weakest molecule gains 1.0 eV less than a lone one in r²SCAN+rVV10. Any one molecule's loss can relieve that, so a fast loss may only thin the layer. In C₂H₅S* → C₂H₅* + S* nothing was followed to the gas. Its products lie where the path ended, which may be far above their lowest places. So the molecule may decompose nearly as fast as it crosses that top. ", "r²SCAN+rVV10": 0.3, "rev-vdW-DF2": 0.29, "optB88-vdW": 0.33}], "agreement": {"margin": 0.03, "all methods": {"on_each_member's_sign": {"agree": 5, "disagree": 0}, "on_each_pair's_order": {"agree": 10, "disagree": 0}}, "rev-vdW-DF2 against r²SCAN+rVV10": {"on_each_member's_sign": {"agree": 5, "disagree": 0}, "on_each_pair's_order": {"agree": 10, "disagree": 0}, "mean_difference": -0.008, "mean_absolute_difference_as_percent_of_the_mean_size": 6.1, "mean_absolute_difference_in_changes_between_members_as_percent_of_their_mean_size": 14.2}, "optB88-vdW against r²SCAN+rVV10": {"on_each_member's_sign": {"agree": 5, "disagree": 0}, "on_each_pair's_order": {"agree": 10, "disagree": 0}, "mean_difference": -0.018, "mean_absolute_difference_as_percent_of_the_mean_size": 9.2, "mean_absolute_difference_in_changes_between_members_as_percent_of_their_mean_size": 18.9}}}]}